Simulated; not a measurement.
{"formula": "Ag2InGaO4", "space_group": "P-3m1", "property": "Seebeck coefficient against doping and temperature", "of": {"carriers": "electrons"}, "method": {"name": "Boltzmann equation at a constant relaxation time, on HSE06's bands with spin–orbit coupling, as our own script fitted them to its levels and r²SCAN's", "program": "The DFT code and BoltzTraP2 26.3.1", "known_error": "In our tests on 16 doped crystals with gaps under 1 eV in r²SCAN, it missed 66 measured coefficients by 20 μV/K in the median, and nine in ten by under 70. Our checks add no k-points between the lines that a note describes, so a value can occasionally be off by several times what they show, above all where many bands cross near an edge, as in a supercell."}, "notes": ["Each mass is that of one parabolic band with as many electrons and the same conductivity or Seebeck coefficient.", "The values without an axis are for grains of all orientations side by side.", "While one sign of carrier conducts, the coefficient depends on how the relaxation time changes with energy, and not on its length. The second set of values has scattering in proportion to the density of states, which in doped crystals missed measurements by more, nearly always falling short, and sometimes had the wrong sign.", "The highest power factor is sought among the dopings of 10¹⁷ to 10²¹ per cm³ that give the coefficient the carriers' own sign, and leave the Fermi level within 0.5 eV of the gap.", "Doping only moves the Fermi level in the static crystal's bands, which is crude at 10²¹ per cm³. Phonon drag and polarons are left out, and whether the crystal can be so doped or so heated isn't calculated.", "The remaining notes are on the crystal's structure and ground state.", "r²SCAN puts Cu's and Ag's filled d levels too high, so such a compound's gap is typically 0.8 to 1.5 eV too narrow, and can close."], "caution": "Some of these results are doubtful; see the notes after them.", "values": {"net_doping_per_cm3": [1e+18, 1e+19, 1e+20, 1e+21], "seebeck_coefficient_microvolt_per_K": {"300 K": [-355, -170, -49, null], "600 K": [-446, -252, -93, null], "900 K": [-500, -304, -130, null]}, "seebeck_coefficient_with_scattering_by_density_of_states_microvolt_per_K": {"300 K": [-310, -131, -29, null], "600 K": [-397, -206, -59, null], "900 K": [-449, -254, -88, null]}, "seebeck_coefficient_by_axis_microvolt_per_K": {"a": {"300 K": [-355, -170, -48, null], "600 K": [-445, -251, -92, null], "900 K": [-498, -303, -129, null]}, "c": {"300 K": [-356, -170, -50, null], "600 K": [-447, -254, -95, null], "900 K": [-502, -306, -131, null]}}, "conductivity_over_relaxation_time_1e18_per_ohm_m_s": {"300 K": [0.083, 0.82, 7.6, null], "600 K": [0.08, 0.79, 7.5, null], "900 K": [0.077, 0.77, 7.3, null]}, "conductivity_over_relaxation_time_by_axis_1e18_per_ohm_m_s": {"a": {"300 K": [0.07, 0.69, 6.3, null], "600 K": [0.067, 0.67, 6.2, null], "900 K": [0.065, 0.64, 6.0, null]}, "c": {"300 K": [0.11, 1.1, 10, null], "600 K": [0.11, 1.0, 10, null], "900 K": [0.1, 1.0, 9.8, null]}}, "undoped_seebeck_coefficient_microvolt_per_K": {"900 K": -587}, "undoped_seebeck_coefficient_with_scattering_by_density_of_states_microvolt_per_K": {"900 K": -925}, "undoped_seebeck_coefficient_by_axis_microvolt_per_K": {"a": {"900 K": -462}, "c": {"900 K": -771}}, "undoped_conductivity_over_relaxation_time_1e18_per_ohm_m_s": {"900 K": 0.00033}, "undoped_conductivity_over_relaxation_time_by_axis_1e18_per_ohm_m_s": {"a": {"900 K": 0.0003}, "c": {"900 K": 0.00041}}, "undoped_carriers_of_each_sign_per_cm3": {"900 K": 3600000000000000.0}, "fermi_level_above_the_conduction_band_bottom_eV": {"300 K": [-0.04, 0.03, 0.22, null], "600 K": [-0.14, -0.01, 0.21, null], "900 K": [-0.26, -0.07, 0.19, null]}, "conductivity_mass_in_electron_masses": {"300 K": [0.34, 0.34, 0.37, null], "600 K": [0.35, 0.35, 0.38, null], "900 K": [0.36, 0.37, 0.39, null]}, "seebeck_mass_in_electron_masses": {"300 K": [0.34, 0.34, 0.36, null], "600 K": [0.35, 0.35, 0.36, null], "900 K": [0.35, 0.35, 0.36, null]}, "highest_power_factor_over_relaxation_time_1e10_W_per_m_K2_s": {"300 K": 2.5, "600 K": 6.9, "900 K": 12}, "doping_at_that_power_factor_per_cm3": {"300 K": 2e+19, "600 K": 5e+19, "900 K": 9e+19}, "seebeck_coefficient_at_that_power_factor_microvolt_per_K": {"300 K": -130, "600 K": -131, "900 K": -135}, "gap_of_these_bands_eV": 1.74}, "structure": {"cell": {"a": 3.129, "c": 12.581}, "sites": [["Ag", "2d", "1/3", "2/3", 0.2575], ["In", "1a", 0, 0, 0], ["Ga", "1b", 0, 0, 0.5], ["O", "2d", "1/3", "2/3", 0.0915], ["O", "2d", "1/3", "2/3", 0.4242]], "relaxed_in": "r²SCAN", "starting_structure": "a calculated one from the Open Quantum Materials Database"}, "ground_state": {"method": "r²SCAN", "program": "dft", "energy_above_hull_meV_per_atom": 49, "magnetic_order": "none"}, "notes_on_the_results": {"notes": ["The bands are r²SCAN's, corrected by a fit to HSE06's own levels at 53 k-points. Near the edges the fit misses a point that is left out of it by about 1 meV, on average.", "The bands have a gap of 1.74 eV, against a gap of 0.84 eV in r²SCAN with spin–orbit coupling.", "The sums count the calculated bands' states within 1.2 eV of the band edges, with BoltzTraP2's limit on the Fermi function's argument (fd._FD_XMAX) set to 60. For the second set, our script finds the mean squared velocity at each energy in bins of 0.005 meV, on up to eight randomly shifted k-meshes.", "BoltzTraP2 interpolated the bands from 540 k-points that symmetry leaves distinct, and misses further points near the edges by about 1 meV. The crystal's lattice planes lie up to 12.6 Å apart, so each k-point near a band edge was put on a line of 12 across the zone, at right angles to those planes. As a check, the sums were repeated with lines of half as many, and with a Fourier series that is smoother from one line to the next, each time with other random shifts. That changes the given tables of Seebeck coefficients and conductivities by 2% or less, with a coefficient's size taken as at least 86 μV/K and at most 500.", "The undoped values hang on the gap, and the coefficient above all on the assumption that electrons and holes have the same relaxation time. At 900 K they hold only for a perfect crystal, since a real one's defects can outnumber so few carriers. At 300 and 600 K so few carriers cross the gap that they aren't given.", "A null Seebeck coefficient at one doping is where the Fermi level would lie over 0.5 eV beyond the gap, which wasn't calculated."]}, "run_times": {"this_property": ["r²SCAN+SOC single point with band energies, 8 runs (8 atoms, 225 k-points): from 7 s (bands at 7 k-points) to 13 s (bands at 87 k-points) on 16 vCPUs, summing to 79 s.", "Gaussian-process model of a hybrid's correction to the bands, 3 runs: 2 s each on 4 vCPUs (AMD EPYC), summing to 6 s.", "HSE06+SOC single point with band energies, 2 runs (8 atoms, 36 k-points, light settings): 54 s (bands at 20 k-points) and 55 s (bands at 26 k-points) on 16 vCPUs (AMD EPYC).", "BoltzTraP2, band interpolation and Boltzmann transport, 3 runs (8 atoms, 5 bands): from 12 s (540 irreducible k-points) to 17 s (384 irreducible k-points) on 4 vCPUs (AMD EPYC), summing to 46 s.", "Together these used 54 vCPU-minutes."]}}